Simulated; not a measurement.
{"formula": "Cs2PdCl6", "space_group": "Fm-3m", "property": "spin–orbit splittings at the band edges", "method": {"name": "r²SCAN with spin–orbit coupling", "program": "dft", "known_error": "In our tests on 11 semiconductors with no atom heavier than tellurium, r²SCAN's split-off energies were typically 5% under the measured ones (in Carrier and Wei, arXiv:cond-mat/0403409), while its gaps are usually too narrow, and its spin splittings have had only one test against measurement (Sakano et al., arXiv:1205.3005)."}, "notes": ["The bands, and so the gap, were made self-consistent with spin–orbit coupling, with no atom moved.", "The crystal has an inversion, which with time reversal keeps every level twofold, so no band's spins are split.", "The remaining notes are on the crystal's structure and ground state.", "In our tests on compounds of Rh, Ir, Pd, Pt or Au with oxygen or a halogen, the gap in r²SCAN+rVV10 was typically 30 to 50% narrower than HSE06's, which may itself be too wide."], "structure": {"cell": {"a": 10.115}, "sites": [["Cs", "8c", 0.25, 0.25, 0.25], ["Pd", "4a", 0, 0, 0], ["Cl", "24e", 0.2309, 0, 0]], "relaxed_in": "r²SCAN+rVV10", "starting_structure": "a calculated one from the Materials Project"}, "values": {"r²SCAN_gap_without_the_coupling_eV": 1.53, "r²SCAN_gap_with_the_coupling_eV": 1.51, "valence_top_at": "Γ", "conduction_bottom_at": "X", "valence_spin_splitting_meV": 0, "valence_spin_splitting_coefficient_α_eV_Å": 0, "conduction_spin_splitting_meV": 0, "conduction_spin_splitting_coefficient_α_eV_Å": 0}, "ground_state": {"method": "r²SCAN+rVV10", "program": "dft", "energy_above_hull_meV_per_atom": 0, "magnetic_order": "none"}, "notes_on_the_results": {"notes": ["Without the coupling, the valence edge at Γ is a threefold level. With it, the second pair of levels there lies under 1 meV lower than the first, and the third 68 meV lower. The closest fit to one threefold level has a split-off energy of 68 meV. That doesn't count as a value, since without the coupling another level lies only 288 meV beyond it, and may be among those pairs.", "Without the coupling, the conduction edge isn't a threefold level that lies clear of the other bands, so it gets no split-off energy."]}, "run_times": {"this_property": ["r²SCAN single point, 2 runs (9 atoms): 5 s (4×4×4 k-mesh) and 9 s (6×6×6 k-mesh) on 4 vCPUs (AMD EPYC).", "r²SCAN single point with band energies, 2 runs (9 atoms, 4×4×4 k-mesh): 6 s (bands at 5 k-points) and 7 s (bands at 20 k-points) on 4 vCPUs (AMD EPYC).", "r²SCAN+SOC single point with band energies (9 atoms, 4×4×4 k-mesh, with a search for the band edges over many further k-points): 5 s on 16 vCPUs (AMD EPYC).", "Together these used 3.1 vCPU-minutes."]}}